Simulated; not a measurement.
{"formula": "Cs2SbF5", "space_group": "Cmcm", "property": "relaxed structure and formation energy", "method": {"name": "r²SCAN", "program": "dft", "known_error": "On oxides and halides in our tests, it missed measured formation enthalpies by 0.07 eV per atom and volumes by 1% on average. Its competing phases and elements may have used any of our builds. Put on one zero, their energies agreed within 0.13 meV per atom in nine of ten, but about one magnetic run in fifty ended in another state."}, "notes": ["A learned potential took the relaxation's first steps, and DFT finished it. No distortion of lower symmetry was looked for, except any that an order of spins or orbitals brings, so the crystal may be unstable against one.", "The values with spin–orbit coupling rest on a further run, with no atom moved. All the others leave it out.", "The hull is built from a list of measured and predicted phases of these elements, in the same method. Most of those were relaxed by a learned potential and then loosely by DFT, which in a few left the potential's cell as it was.", "A label such as Cs1 counts that element's sites, in the structure's order.", "The formation energy is relative to bcc Cs, rhombohedral Sb and F₂ molecules.", "The relaxed crystal is itself among the listed phases, one from the Materials Project.", "The gap of a halide in r²SCAN is typically 25 to 35% too narrow, by our tests."], "structure": {"cell": {"a": 6.643, "b": 14.334, "c": 7.165}, "sites": [["Cs", "4c", 0, 0.0587, 0.25], ["Cs", "4c", 0, 0.7402, 0.25], ["Sb", "4c", 0, 0.411, 0.25], ["F", "4c", 0, 0.2737, 0.25], ["F", "16h", 0.223, 0.3847, 0.0509]], "relaxed_in": "r²SCAN", "before_relaxation": {"source": "a calculated one from the Materials Project", "space_group": "Cmcm", "cell": {"a": 6.636, "b": 14.2, "c": 7.16}, "sites": [["Cs", "4c", 0, 0.0584, 0.25], ["Cs", "4c", 0, 0.7395, 0.25], ["Sb", "4c", 0, 0.4119, 0.25], ["F", "4c", 0, 0.2733, 0.25], ["F", "16h", 0.2226, 0.3849, 0.0515]]}}, "values": {"formation_energy_eV_per_atom": -2.839, "energy_above_hull_meV_per_atom": 0, "cohesive_energy_eV_per_atom": 3.88, "band_gap_eV": 5.39, "gap_is_direct": false, "least_direct_gap_eV": 5.46, "density_g_per_cm3": 4.7, "volume_Å3_per_atom": 21.32, "magnetic_order": "none", "formation_energy_with_spin_orbit_eV_per_atom": -2.833, "band_gap_with_spin_orbit_eV": 5.36, "least_direct_gap_with_spin_orbit_eV": 5.43, "dimensions_of_bonding": 3, "is_polar": false, "nearest_neighbours_Å": {"Sb–F": 1.97, "Cs–F": 2.95}, "neighbours": {"Cs1": "9 F (4 at 2.95, 1 at 3.08 and 4 at 3.41 Å)", "Cs2": "12 F at 3.12 to 3.59 Å [distorted CsF₁₂ cuboctahedron]", "Sb": "5 F (1 at 1.97 and 4 at 2.09 Å)", "F1": "1 Sb at 1.97 Å and 5 Cs (1 at 3.08, 2 at 3.36 and 2 at 3.59 Å)", "F2": "1 Sb at 2.09 Å and 4 Cs at 2.95 to 3.41 Å"}, "shortest_distances_of_other_pairs_Å": {"Cs–Sb": 3.94, "Cs–Cs": 3.96}, "lowest_mixture_of_other_formulas": [{"formula": "Cs3SbF6", "space_group": "R3", "share_of_atoms": 0.625, "formation_energy_eV_per_atom": -2.793, "structure_is_from": "Alexandria"}, {"formula": "CsSbF4", "space_group": "Pbam", "share_of_atoms": 0.375, "formation_energy_eV_per_atom": -2.746, "structure_is_from": "the Materials Project"}], "energy_above_that_mixture_meV_per_atom": -63}, "notes_on_the_results": {"notes": ["Learned potentials relaxed some other structures of this formula and put them higher, and DFT didn't calculate them. The nearest is in space group Pnma, and is estimated to lie about 75 meV per atom higher.", "No moments survive from a start with parallel spins.", "The band gap is indirect, from Γ to a point near k = (0, 1, 0.21). The least direct gap lies at a point near k = (0, 1, 0.21). Here k is in the reciprocal axes of the conventional cell."]}, "run_times": {"relaxation_and_ground_state": ["The learned potential PET-MAD, first guess at the structure, which DFT may not use (16 atoms): 11 s on 4 vCPUs (Intel Xeon).", "r²SCAN single point, 3 runs (16 atoms): from 9 s (3×3×3 k-mesh) to 25 s (36 k-points, spin-polarised) on 4 vCPUs, summing to 52 s.", "r²SCAN relaxation (16 atoms, 36 k-points, 6 steps): 18 s on 4 vCPUs (Intel Xeon).", "r²SCAN single point with band energies (16 atoms, 36 k-points, bands at 49 k-points): 9 s on 16 vCPUs (Intel Xeon).", "r²SCAN single point with band energies (16 atoms, 36 k-points, bands at 12 k-points): 12 s on 4 vCPUs (AMD EPYC).", "r²SCAN+SOC single point with band energies (16 atoms, 3×3×3 k-mesh, bands at 12 k-points): 8 s on 16 vCPUs (AMD EPYC).", "Together these used 11 vCPU-minutes."]}}